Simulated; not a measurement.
{"formula": "CaY2Se2S2", "space_group": "P2/m", "property": "spin–orbit splittings at the band edges", "method": {"name": "r²SCAN with spin–orbit coupling", "program": "dft", "known_error": "In our tests on 11 semiconductors with no atom heavier than tellurium, r²SCAN's split-off energies were typically 5% under the measured ones (in Carrier and Wei, arXiv:cond-mat/0403409), while its gaps are usually too narrow, and its spin splittings have had only one test against measurement (Sakano et al., arXiv:1205.3005)."}, "notes": ["The bands, and so the gap, were made self-consistent with spin–orbit coupling, with no atom moved.", "The crystal has an inversion, which with time reversal keeps every level twofold, so no band's spins are split.", "The remaining notes are on the crystal's structure and ground state.", "The gap in r²SCAN+rVV10 is typically 20 to 30% too narrow, by our tests."], "values": {"r²SCAN_gap_without_the_coupling_eV": 1.83, "r²SCAN_gap_with_the_coupling_eV": 1.81, "valence_top_at": "Γ", "conduction_bottom_at": "Γ", "valence_spin_splitting_meV": 0, "valence_spin_splitting_coefficient_α_eV_Å": 0, "conduction_spin_splitting_meV": 0, "conduction_spin_splitting_coefficient_α_eV_Å": 0}, "structure": {"cell": {"a": 6.849, "b": 4.07, "c": 6.934, "beta": 105.11}, "sites": [["Ca", "1a", 0, 0, 0], ["Y", "1f", 0, 0.5, 0.5], ["Y", "1g", 0.5, 0, 0.5], ["Se", "2n", 0.2691, 0.5, 0.2457], ["S", "2m", 0.2228, 0, 0.7148]], "relaxed_in": "r²SCAN+rVV10", "starting_structure": "a calculated one, made by putting other elements into a structure from the Materials Project or the Crystallography Open Database and relaxing it with the learned potential PET-OMat"}, "ground_state": {"method": "r²SCAN+rVV10", "program": "dft", "energy_above_hull_meV_per_atom": 38, "magnetic_order": "none"}, "notes_on_the_results": {"notes": ["Without the coupling, neither edge is a threefold level that lies clear of the other bands, so no split-off energy is given."]}, "run_times": {"this_property": ["r²SCAN single point, 2 runs (7 atoms): 8 s (54 k-points) and 16 s (210 k-points) on 4 vCPUs (AMD EPYC).", "r²SCAN single point with band energies, 3 runs (7 atoms, 54 k-points): from 7 s (bands at 10 k-points) to 17 s (bands at 124 k-points) on 4 vCPUs (AMD EPYC), summing to 35 s.", "r²SCAN+SOC single point with band energies (7 atoms, 54 k-points, with a search for the band edges over many further k-points): 10 s on 16 vCPUs (AMD EPYC).", "Together these used 6.6 vCPU-minutes."]}}